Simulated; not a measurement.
{"formula": "RbSrCrF6", "space_group": "Imma", "property": "orbital make-up of the electronic states", "method": {"name": "r²SCAN+U (U = 1 eV on Cr), with Löwdin's projections of the states", "program": "our DFT code", "known_error": "In our tests on eleven compounds of Cr to Ni, VASP's U, which acts on other orbitals than our DFT code's, gave the d states 1 to 9 points more of the valence edge, in one made the lowest empty state another band's, and moved the d states' centre up by up to 0.4 eV and the anion's p down by up to 0.6 in the five where those were compared, while another choice of orbitals often changes a share by 10 to 60% of itself."}, "notes": ["Our DFT code projects the states on free atoms' orbitals, made orthogonal by Löwdin's method, and our own script averages over energy, so counts and shares are approximate.", "A shell's centre is the mean energy of the middle 80% of its filled states, over all its element's atoms, and its marks are the means around their 10% and 90% points. Its count includes its share of the bonds, so a formally empty shell has one too.", "What a shell has below the lowest energy that is counted, as in the 2s bands of N, O and F, is left out, so its count can be short.", "Energies are from the valence-band top, and states are counted down to −12 eV, or −17 for Rb 4p. A shell may have gaps between its marks, so its centre is a mean and needn't be a level. Weight in a distant band can pull a mark far out, and the centre too.", "The U lowers the filled states of the shell that it acts on and raises the empty ones, so these figures depend on its size.", "The shares of the highest filled and the lowest empty state are means over any states that are degenerate with them. Those within 0.3 eV can differ, since a flatter band nearby can outweigh that state.", "The rest of the states lies in shells that aren't named, such as most elements' outer s, or in no orbital, as between the atoms. Most metals' empty p shells aren't projected on, so their neighbours' counts and shares take in part of that weight.", "The empty d shell of Sr is projected on for the shares, and not for the counts.", "The d shell of Sr is wide enough to take in part of the neighbours' states, so its weight in the filled states can be too high.", "These states are calculated without spin–orbit coupling, which would split Rb 4p.", "The remaining notes are on the crystal's structure and ground state.", "In our tests on five chlorides and bromides, the gap in r²SCAN with a U was up to 1.5 eV too narrow. We have tested no fluoride, whose gap may be several eV too narrow.", "r²SCAN+U can choose the wrong magnetic order, or give one to a crystal that really has none."], "caution": "The crystal's structure or ground state is in some doubt; see the notes after the results.", "structure": {"cell": {"a": 7.373, "b": 7.967, "c": 10.11}, "sites": [["Rb", "4e", 0, 0.25, 0.5949], ["Sr", "4a", 0, 0, 0], ["Cr", "4c", 0.25, 0.25, 0.25], ["F", "4e", 0, 0.25, 0.1876], ["F", "4e", 0, 0.25, 0.8756], ["F", "16j", 0.2136, 0.0821, 0.3798]], "relaxed_in": "r²SCAN+U (U = 1 eV on Cr)", "starting_structure": "a calculated one from the Alexandria database"}, "values": {"filled_shells": {"Rb 4p": {"electrons_per_atom": 6.0, "centre_eV": -8.47, "lower_mark_eV": -8.5, "upper_mark_eV": -8.4}, "Cr 3d": {"electrons_per_atom": 3.9, "centre_eV": -2.14, "lower_mark_eV": -5.4, "upper_mark_eV": 0.0}, "F 2p": {"electrons_per_atom": 5.7, "centre_eV": -3.29, "lower_mark_eV": -5.4, "upper_mark_eV": -2.1}}, "shares_within_0.3_eV_of_the_valence_band_top_percent": {"Cr 3d": 66, "F 2p": 29, "Sr 4d": 1, "the rest": 4}, "shares_within_0.3_eV_of_the_conduction_band_bottom_percent": {"Cr 3d": 79, "F 2p": 11, "Sr 4d": 1, "the rest": 10}, "shares_of_the_highest_filled_state_percent": {"Cr 3d": 65, "F 2p": 30, "Sr 4d": 1, "the rest": 3}, "shares_of_the_lowest_empty_state_percent": {"Cr 3d": 80, "F 2p": 8, "Sr 4d": 1, "the rest": 11}, "other_spins_edge_below_the_valence_band_top_eV": 1.87, "other_spins_edge_above_the_conduction_band_bottom_eV": 1.31, "top_and_bottom_have_opposite_spins": false}, "ground_state": {"method": "r²SCAN+U", "program": "our DFT code", "energy_above_hull_meV_per_atom": 26, "magnetic_order": "ferromagnetic", "kind_of_order_is_decided_in_this_method": false}, "notes_on_the_results": {"notes": ["The highest energy at which Rb 4p holds most of the states is −8.34 eV, and the next band begins 1.30 eV above that.", "The remaining notes are on the crystal's structure and ground state.", "The magnetic order is undecided, since the lowest states are too close to rank with confidence.", "The gap depends on the order: in r²SCAN+U and on the same k-points, another state, with opposed spins and no net moment, has a gap that is 0.06 eV wider."]}, "run_times": {"this_property": ["Our DFT code, r²SCAN+U single point with density of states, 2 runs (18 atoms, 5×5×5 k-mesh, 10×10×10 k-mesh for the density of states, spin-polarised): 89 s to 1.8 min each on 16 vCPUs (Intel Xeon).", "Of these, the runs added for the analysis of the shells (methods run: r²SCAN+U) used 29 vCPU-minutes.", "Of these, the runs added for the analysis of the band edges (methods run: r²SCAN+U) used 24 vCPU-minutes.", "A calculation may also rest on runs that weren't added for it."]}}